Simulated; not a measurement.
{"formula": "Tl2SrCr2O8", "space_group": "R-3m", "property": "spin–orbit splittings at the band edges", "method": {"name": "r²SCAN with spin–orbit coupling", "program": "dft", "known_error": "In our tests on 11 semiconductors with no atom heavier than tellurium, r²SCAN's split-off energies were typically 5% under the measured ones (in Carrier and Wei, arXiv:cond-mat/0403409), while its gaps are usually too narrow, and its spin splittings have had only one test against measurement (Sakano et al., arXiv:1205.3005)."}, "notes": ["The bands, and so the gap, were made self-consistent with spin–orbit coupling, with no atom moved.", "The crystal has an inversion, which with time reversal keeps every level twofold, so no band's spins are split.", "Coordinates of k are in the reciprocal axes of the conventional cell.", "The remaining notes are on the crystal's structure and ground state.", "In a chromate or an alkali metal's vanadate, the gap in r²SCAN can be too wide, as four were by 15 to 23% in our tests."], "structure": {"cell": {"a": 5.695, "c": 21.913}, "sites": [["Tl", "6c", 0, 0, 0.2009], ["Sr", "3a", 0, 0, 0], ["Cr", "6c", 0, 0, 0.3966], ["O", "6c", 0, 0, 0.3222], ["O", "18h", 0.1576, 0.8424, 0.5787]], "relaxed_in": "r²SCAN", "starting_structure": "a calculated one from the Materials Cloud three-dimensional crystals database, as copied in the data set Massive Atomic Diversity"}, "values": {"r²SCAN_gap_without_the_coupling_eV": 2.72, "r²SCAN_gap_with_the_coupling_eV": 2.69, "valence_top_at": "zone-boundary point k = (0.5, 0, 0.5)", "conduction_bottom_at": "near k = (0.02, 0.17, 0.29)", "valence_spin_splitting_meV": 0, "valence_spin_splitting_coefficient_α_eV_Å": 0, "conduction_spin_splitting_meV": 0, "conduction_spin_splitting_coefficient_α_eV_Å": 0}, "ground_state": {"method": "r²SCAN", "program": "dft", "energy_above_hull_meV_per_atom": 2, "magnetic_order": "none"}, "notes_on_the_results": {"notes": ["Without the coupling, neither edge is a threefold level that lies clear of the other bands, so no split-off energy is given."]}, "run_times": {"this_property": ["r²SCAN+SOC single point with band energies (13 atoms, 4×4×4 k-mesh, with a search for the band edges over many further k-points): 9 s on 16 vCPUs (AMD EPYC)."]}}